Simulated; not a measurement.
{"property": "core-level binding energies and their shifts (XPS)", "surface": "bare Mo(110)", "species": "What this step leaves on the surface.", "step": "Ligand's decomposition on a metal, on bare Mo(110): first OMe is adsorbed alone; and in this step it breaks at its O–C bond", "equation": "OMe* → O* + CH₃*", "notation": "A star marks what is bound to the surface.", "molecules": ["MeOH, methanol"], "structure_from": "r²SCAN+rVV10 in our DFT code relaxed it, after a search with a learned potential. In that functional the step's energy is -1.57 eV, where a negative one is downhill. That doesn't show that the step occurs, and the product may have lower forms.", "series": ["Core levels after a step on several surfaces: first OMe is adsorbed alone; and in this step it breaks at its O–C bond, changing the surface"], "slab": "The slab was cut from the bulk crystal, with 4 atomic layers. The lowest 2 are held at the bulk's places. Here its cell has 64 Mo, C, O and 3 H in all, on 1.12 nm², which makes 0.89 of the added species per nm².", "definition": "A binding energy is the energy that takes one electron out of that atom's core shell, with the other electrons relaxed and the nuclei held, as in the main line of an X-ray photoelectron spectrum (XPS). It counts from the Fermi level. For a shift from a gas, the clean face's work function is added. A shift is this line less the other, so that a positive one is a higher binding energy. Its initial-state part is the change in the depth of the shell's Kohn–Sham level without a hole, and its final-state part is the rest, which is negative where the hole is better screened. Satellites, multiplets and vibrations are left out.", "method": "Plane-wave PAW DFT in VASP 6.6.1, in r²SCAN, RPBE and PBEsol, all on that one structure, with a cutoff of 450 eV, real-space projectors, Gaussian smearing of 0.15 eV, a Γ-centred 3×3 mesh, and the Coulomb kernel cut off across the vacuum. The PAW files are Mo_sv, C, O and H. Each energy is the difference of two self-consistent total energies, with and without the hole (ΔSCF). The hole is spherical and has no spin, and the rest of the core is frozen. The runs have no spin. The electron goes to the Fermi level. Our own classical correction, for a charge and its mirror image with the calculated dipole, takes out the repulsion of the hole's periodic images. Charges are Bader's, from critic2, and count the hole's own. They're only a rough guide to a shift, since a hole makes its atom's basin swell, and the border between two atoms of one element moves easily. So a species' gain of Bader electrons overstates what the hole draws from the slab, most of all where its atom is bonded to the surface. A bond here is a distance within about 0.4 Å of the sum of two covalent radii.", "scale": "The calculation gives only differences, so each functional is made to match one measured line of each element, which no shift depends on: O 1s at 539.9 eV in H2O gas (as given by Ozaki et al., 2016); C 1s at 290.84 eV in CH4 gas (as given by Wang and Chong, 2025); Mo 3d5/2 at 227.9 eV from the Fermi level in molybdenum (as given by the X-Ray Data Booklet).", "known_errors": "Our lab check was on faces of metals, clean and with atoms or small molecules. r²SCAN missed 19 measured shifts of the substrate's own top atoms by 0.07 eV on average, or 20% of their mean size (RPBE by 0.06 eV and PBEsol by 0.06 eV), and by 0.1 at most, and had the right sign in 15 of the 15 of 0.2 eV or more. It missed 34 binding energies by 0.20 eV on average, or 0.05% (RPBE by 0.26 eV and PBEsol by 0.27 eV), and by 0.7 at most. In a change of those from one species or surface to another it missed by 0.29 eV, or 23% of the changes' mean size. That met our own marks. On the molecules by which we chose the PAW files, r²SCAN's shifts differed on average from those of all-electron PySCF, whose whole core relaxes, by 0.03 eV for O (2%; 8 molecules; 0.05 eV in the final-state part alone), 0.05 eV for C (1%; 10 molecules; 0.03 eV in the final-state part alone) and 0.17 eV for Mo (3%; 4 molecules; 0.04 eV in the final-state part alone). In tests on Al, Cu or Ru, a line moved by 0.02 eV on average and 0.07 at most with the holes twice as far apart, at the same coverage (6 holes, in PBEsol); by 0.01 eV on average and 0.02 at most with a finer k-mesh (6 holes, in PBEsol); by 0.04 eV on average and 0.14 at most with a cutoff of 600 eV and exact projectors (6 holes, in r²SCAN). At the top of a tall species the holes' distance moved one by 0.11 eV. No thicker slab of a metal was tested. No shift of a surface species from a free molecule was checked against measurements, and such a one also has the error of the face's vacuum level. The lines are for this coverage, and include the field of the species in the other cells. In three PBEsol tests outside metals, a quarter of the coverage moved a line by 0.14 to 0.37 eV, or 14 to 27% of the species' change to the vacuum level. A line also depends on its structure: bonds 0.02 Å shorter moved one molecule's Hf 4f by 0.22 eV.", "substrate": {"about": "Its own lines are of a hole in a supercell of 64 atoms of the bulk crystal, at the slab's calculated lattice. The scales' crystals have lattices of their own, so even a pure metal's line can differ a little from the one that sets its scale.", "binding_energy_eV": {"Mo 3d5/2": {"r²SCAN": 227.9, "RPBE": 227.9, "PBEsol": 227.9}}, "clean_face's_work_function_eV": {"r²SCAN": 4.63, "RPBE": 4.45, "PBEsol": 4.74}, "work_function_with_the_species_in_r²SCAN_eV": 4.38}, "lines": [{"line": "O 1s", "atom": "O1", "which_is": "O, bonded to 3 Mo of the surface", "atoms_like_it_with_itself": 1, "bond_lengths_ang": {"surface Mo": [2.03, 2.03, 2.08]}, "height_over_the_clean_face's_outermost_heavy_atom_ang": 1.2, "binding_energy_eV": {"r²SCAN": 530.27, "RPBE": 530.34, "PBEsol": 530.54}, "shifts": [{"from": "free MeOH's O bonded to H and C", "eV": {"r²SCAN": -4.2, "RPBE": -4.3, "PBEsol": -3.9}, "initial-state_part_in_r²SCAN_eV": 1.19, "final-state_part_in_r²SCAN_eV": -5.39}], "in_r²SCAN": {"bader_charge_without_and_with_the_hole_e": [-1.12, -0.77], "species'_gain_of_bader_electrons_with_the_hole": 0.66, "correction_for_the_hole's_images_already_included_eV": 0.0}}, {"line": "C 1s", "atom": "C2", "which_is": "C in CH3, bonded to 3 H, and to 3 Mo of the surface", "atoms_like_it_with_itself": 1, "bond_lengths_ang": {"H": [1.1, 1.12, 1.12], "surface Mo": [2.3, 2.45, 2.45]}, "height_over_the_clean_face's_outermost_heavy_atom_ang": 1.8, "binding_energy_eV": {"r²SCAN": 284.12, "RPBE": 284.18, "PBEsol": 284.23}, "shifts": [{"from": "free MeOH's C bonded to 3 H and O", "eV": {"r²SCAN": -3.75, "RPBE": -3.81, "PBEsol": -3.51}, "initial-state_part_in_r²SCAN_eV": 0.28, "final-state_part_in_r²SCAN_eV": -4.03}], "in_r²SCAN": {"bader_charge_without_and_with_the_hole_e": [-0.49, -1.26], "species'_gain_of_bader_electrons_with_the_hole": 0.6, "correction_for_the_hole's_images_already_included_eV": -0.01}}, {"line": "Mo 3d5/2", "atom": "Mo3", "which_is": "surface Mo bonded to 10 Mo, and to O and C of the species", "atoms_like_it_with_itself": 1, "bond_lengths_ang": {"Mo": "2.64 to 3.16", "species O": [2.08], "species C": [2.3]}, "height_over_the_clean_face's_outermost_heavy_atom_ang": 0.1, "binding_energy_eV": {"r²SCAN": 227.91, "RPBE": 227.89, "PBEsol": 227.89}, "shifts": [{"from": "the substrate's own line", "eV": {"r²SCAN": 0.02, "RPBE": 0.0, "PBEsol": 0.0}, "initial-state_part_in_r²SCAN_eV": 0.1, "final-state_part_in_r²SCAN_eV": -0.08}], "in_r²SCAN": {"bader_charge_without_and_with_the_hole_e": [0.53, 0.08], "correction_for_the_hole's_images_already_included_eV": 0.0}}, {"line": "Mo 3d5/2", "atom": "Mo4", "which_is": "surface Mo bonded to 10 Mo, and to O of the species", "atoms_like_it_with_itself": 2, "bond_lengths_ang": {"Mo": "2.70 to 3.14", "species O": [2.03]}, "height_over_the_clean_face's_outermost_heavy_atom_ang": 0.1, "binding_energy_eV": {"r²SCAN": 228.03, "RPBE": 227.99, "PBEsol": 228.0}, "shifts": [{"from": "the substrate's own line", "eV": {"r²SCAN": 0.14, "RPBE": 0.1, "PBEsol": 0.1}, "initial-state_part_in_r²SCAN_eV": 0.28, "final-state_part_in_r²SCAN_eV": -0.14}], "in_r²SCAN": {"bader_charge_without_and_with_the_hole_e": [0.3, -0.13], "correction_for_the_hole's_images_already_included_eV": 0.0}}, {"line": "Mo 3d5/2", "atom": "Mo5", "which_is": "surface Mo bonded to 10 Mo, and to C of the species", "atoms_like_it_with_itself": 2, "bond_lengths_ang": {"Mo": "2.64 to 3.16", "species C": [2.45]}, "height_over_the_clean_face's_outermost_heavy_atom_ang": 0.0, "binding_energy_eV": {"r²SCAN": 227.77, "RPBE": 227.75, "PBEsol": 227.76}, "shifts": [{"from": "the substrate's own line", "eV": {"r²SCAN": -0.12, "RPBE": -0.15, "PBEsol": -0.14}, "initial-state_part_in_r²SCAN_eV": 0.01, "final-state_part_in_r²SCAN_eV": -0.13}], "in_r²SCAN": {"bader_charge_without_and_with_the_hole_e": [0.11, -0.32], "correction_for_the_hole's_images_already_included_eV": 0.0}}], "agreement_of_the_functionals": {"shifts_whose_sign_they_agree_on": 3, "shifts_whose_sign_they_disagree_on": 0, "other_shifts_within_0.1_eV_of_zero_in_one_or_more": 2, "their_mean_span": "0.16 eV, or 10% of the shifts' mean size"}, "clean_face's_top_atoms'_binding_energies_in_r²SCAN_eV": ["Mo bonded to 10 Mo, 0.0 Å deep: 227.71", "Mo bonded to 14 Mo, 2.1 Å deep: 228.03"], "structure": {"about": "In Å, with z along the outward normal. The atoms with lines are numbered, and the rest of the species and the slab's nearest atoms follow.", "cell_ang": [[10.891, 0.0, 0.0], [-3.63, 10.268, 0.0], [0.0, 0.0, 20.0]], "atoms": ["O1 0.00 0.00 0.00", "C2 2.60 -1.84 0.58", "Mo3 1.40 -0.99 -1.18", "Mo4 0.43 1.60 -1.16", "Mo5 4.04 -0.97 -1.20", "H 1.92 -1.36 1.29", "H 2.60 -2.92 0.89", "H 3.62 -1.48 0.89", "Mo -1.37 -0.95 -1.16", "Mo 2.26 -3.48 -1.20", "Mo 3.16 -2.24 -3.38", "Mo 0.43 -2.23 -3.36", "Mo 2.25 0.33 -3.36", "Mo -0.47 0.33 -3.36", "Mo 4.99 0.33 -3.39", "Mo -0.46 4.17 -1.24", "Mo 3.15 1.63 -1.26", "Mo 1.34 2.91 -3.39", "Mo 5.03 -3.56 -1.25", "Mo 6.81 -0.96 -1.24", "Mo -2.39 1.69 -1.25", "Mo 5.88 -2.23 -3.37", "Mo -1.37 2.90 -3.36", "Mo 2.24 4.17 -1.23", "Mo -0.49 -3.51 -1.26", "Mo 5.87 1.61 -1.23"]}, "run_times": ["the ground state of a slab in VASP, in PBEsol and then RPBE and then r²SCAN (69 atoms): 1,843 s on 16 vCPUs (Intel Xeon).", "a core hole of a slab in VASP, in PBEsol and then RPBE and then r²SCAN, 5 runs (69 atoms): 1,909 to 3,878 s each on 16 vCPUs (AMD EPYC, Intel Xeon)."]}